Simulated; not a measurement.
{"formula": "Ta4Fe7Ge6", "space_group": "Im-3m", "property": "magnetic ground state among collinear orders", "method": {"name": "r²SCAN", "program": "dft", "known_error": "On metals of V to Ni other than oxides and halides in our tests, it told rightly whether a magnet has a net moment or is an antiferromagnet in 82 of 96, made strong magnets' net moments 14% too large on average, and gave moments to 13 of 22 that have no magnetic order. Its competing phases and elements may have used any of our builds. Put on one zero, their energies agreed within 0.13 meV per atom in nine of ten, but about one magnetic run in fifty ended in another state."}, "notes": ["The moments are spins alone, and a site's is that within a sphere whose radius is about 0.4 of its atom's shortest bond.", "A label such as Fe1 counts that element's sites, in the structure's order.", "The values with spin–orbit coupling rest on a further run, with no atom moved and the spins started along c. All the others leave it out.", "r²SCAN puts the magnetic metals Cr, Fe and Co too low in energy beside many of their compounds, so one that has been made can seem unstable, most of all where that element is among its competing phases.", "Plain r²SCAN's moments in the antiferromagnetic metals that we tested were about right where the measured ones are large, but 1 to 2 μB too high where those are about 2 μB or less. Plain r²SCAN also gives moments, small or large, to many metals that have no magnetic order."], "caution": "Some of these results are doubtful; see the notes after them.", "values": {"magnetic_order": "antiferromagnetic", "kind_of_order_is_decided_in_this_method": true, "net_moment_μB_per_formula_unit": 0.0, "site_moments_μB": {"Fe1": [1.67, -1.67], "Fe2": [2.19, -2.19, 2.04, -2.04], "Ge": 0.0}, "with_spin_orbit": {"sizes_of_spin_moments_μB": {"Fe": {"from": 1.66, "to": 2.18}}}, "without_it_on_the_same_k_points": {"sizes_of_spin_moments_μB": {"Fe": {"from": 1.67, "to": 2.19}}}, "list_of_orders": [{"order": "the ground state's order (spins opposed in 1/3 of the Fe2–Fe2 pairs at 2.75 Å, none at 3.89 Å and half of the Fe1–Fe2 pairs at 4.35 Å)", "energy_meV_per_magnetic_atom": -17.4}, {"order": "spins opposed in 2/3 of the Fe2–Fe2 pairs at 2.75 Å, none at 3.89 Å and 2/3 of the Fe1–Fe2 pairs at 4.35 Å", "energy_meV_per_magnetic_atom": -6.4}, {"order": "spins opposed in none of the Fe2–Fe2 pairs at 2.75 Å, none at 3.89 Å and all of the Fe1–Fe2 pairs at 4.35 Å", "energy_meV_per_magnetic_atom": 0}, {"order": "spins opposed in all of the Fe2–Fe2 pairs at 2.75 Å, none at 3.89 Å and half of the Fe1–Fe2 pairs at 4.35 Å", "energy_meV_per_magnetic_atom": 54}]}, "structure": {"cell": {"a": 7.771}, "sites": [["Ta", "8c", 0.25, 0.25, 0.25], ["Fe", "2a", 0, 0, 0], ["Fe", "12d", 0.25, 0, 0.5], ["Ge", "12e", 0.3086, 0, 0]], "relaxed_in": "r²SCAN", "starting_structure": "a calculated one from the Alexandria database"}, "ground_state": {"method": "r²SCAN", "program": "dft", "energy_above_hull_meV_per_atom": 105}, "notes_on_the_results": {"notes": ["By their coarse meshes of k-points, the list's energies can be several meV off.", "Spins are opposed in 1/3 of the Fe2–Fe2 pairs at 2.75 Å and in none at 3.89 Å.", "This is the lowest state found from 19 collinear starts. The list's distances and energies, per Fe, are from rougher runs with fewer k-points, on the structure relaxed from parallel spins. With the two compared states relaxed and with the full k-points, this state lies 19.7 meV per Fe below the state that parallel spins led to. Some spins of a parallel start turned over by themselves, so there is no relaxed parallel state to compare with. The list leaves out further states, from +0.7 up.", "By our own fit to the orders' energies, the couplings compete. So a non-collinear order, which this search leaves out, is likely to be lower.", "In its magnetic order, a distortion strains the crystal by up to 0.8% and shifts atoms by up to 0.01 Å, which is averaged out in the structure that is given."]}}